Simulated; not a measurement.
{"material": "amorphous Ga₃₇Mg₂₉In₂₈Sn₆ oxide", "nominal_atomic_percent": {"Ga": 15.51, "In": 11.74, "Mg": 12.16, "O": 58.07, "Sn": 2.52}, "how_its_cells_were_made": "The learned potential PET-MAD-S 1.6 cooled 6 melts of about 99 atoms (starting temperature 3100 to 3800 K) at 67 to 83 K/ps, with its pressure corrected to DFT's, to 45% of their starting temperature, and then to 300 K in a few ps. VASP, in r²SCAN+rVV10 without spin, then relaxed each glass's atoms and volume at 0 K. Springs kept the hot anions from pairing. So fast a quench leaves more disorder than a real glass has, and the composition may really crystallise or unmix.", "cell": "Number 3 of 6. One cell's values scatter about the glass's.", "atoms_in_the_cell": {"Ga": 16, "In": 12, "Mg": 12, "O": 58, "Sn": 2}, "structure": {"method": "A learned potential's quench, last relaxed in r²SCAN+rVV10 by our DFT code.", "cubic_cell_side_angstrom": 10.671, "positions_angstrom": {"Ga": [[4.8, 1.12, 1.25], [6.64, 2.43, 9.75], [1.07, 2.91, 8.01], [9.36, 1.49, 2.51], [7.77, 7.7, 8.18], [5.69, 9.69, 3.51], [3.67, 0.74, 9.08], [7.73, 10.49, 10.63], [0.56, 9.7, 9.79], [9.72, 2.32, 5.32], [9.93, 7.69, 5.56], [5.96, 5.62, 8.7], [9.22, 1.44, 8.06], [2.94, 5.33, 7.45], [0.36, 5.09, 5.52], [7.06, 6.68, 2.58]], "In": [[3.07, 7.39, 4.82], [2.39, 4.33, 2.71], [8.41, 10.14, 5.73], [3.37, 8.02, 9.23], [5.23, 10.06, 6.75], [3.58, 1.62, 4.46], [9.92, 3.37, 10.59], [9.06, 7.07, 10.66], [1.62, 8.43, 1.68], [5.21, 2.98, 7.08], [10.16, 5.77, 2.6], [5.06, 4.81, 4.7]], "Mg": [[6.79, 1.96, 4.61], [1.68, 1.4, 1.22], [8.38, 4.62, 7.69], [3.53, 3.41, 10.15], [6.62, 7.56, 5.61], [1.47, 5.51, 10.57], [8.09, 4.71, 4.65], [8.63, 9.18, 2.84], [5.71, 8.55, 0.29], [0.68, 7.5, 8.0], [1.21, 0.11, 7.18], [4.1, 6.32, 1.45]], "O": [[10.4, 0.96, 4.03], [5.98, 5.74, 1.35], [7.91, 2.94, 0.51], [5.91, 10.56, 0.4], [3.56, 8.08, 0.67], [0.18, 1.8, 6.74], [1.43, 4.41, 6.94], [10.33, 0.13, 8.69], [0.69, 4.34, 3.85], [8.31, 1.39, 6.39], [3.98, 6.27, 6.27], [6.23, 8.4, 2.29], [1.3, 10.23, 0.68], [5.27, 1.17, 5.77], [5.19, 1.71, 8.69], [9.65, 6.13, 4.61], [9.46, 4.08, 6.01], [9.63, 3.2, 8.57], [10.63, 2.25, 1.45], [7.82, 1.06, 9.28], [2.38, 1.5, 8.07], [7.22, 10.66, 4.01], [10.2, 5.31, 0.46], [1.12, 6.94, 5.89], [8.33, 8.35, 4.73], [9.48, 7.42, 7.39], [7.97, 6.07, 9.27], [5.38, 2.81, 0.52], [8.68, 0.04, 1.53], [5.67, 3.16, 3.29], [8.16, 4.92, 2.63], [4.25, 4.47, 8.46], [6.8, 6.35, 7.15], [2.66, 2.27, 2.71], [1.42, 3.53, 9.76], [3.71, 5.87, 3.42], [1.38, 6.4, 1.91], [2.34, 0.23, 5.46], [6.75, 3.87, 8.58], [5.27, 7.13, 9.49], [3.12, 4.77, 0.79], [6.59, 6.17, 4.29], [1.74, 9.17, 8.37], [10.62, 8.97, 3.02], [3.33, 1.35, 0.12], [6.65, 3.74, 5.74], [2.13, 6.38, 8.8], [2.53, 8.89, 3.57], [0.18, 7.92, 10.12], [8.52, 2.57, 3.81], [4.36, 9.77, 8.57], [10.55, 9.52, 5.92], [3.73, 3.43, 5.56], [5.05, 8.77, 5.06], [4.59, 0.38, 2.92], [7.08, 9.12, 7.08], [8.71, 7.38, 1.98], [7.72, 8.71, 9.98]], "Sn": [[0.98, 10.06, 4.29], [6.67, 3.88, 1.75]]}}, "density": {"method": "The volume that VASP's r²SCAN+rVV10 gave after the learned potential's quench.", "known_error": "It was 4% from the measured density (root mean square) in 45 oxide glasses and dense films.", "g_per_cm3": 5.4}, "thermal_conductivity": {"method": "Calculated by the harmonic theory of Allen and Feldman, in r²SCAN+rVV10 without spin, by our plane-wave PAW DFT code. That relaxed the cell's atoms again at its volume, to 0.003 eV/Å, and found its force constants by perturbation theory, at 500 eV and Γ. They were interpolated to 4×4×4 wavevectors, with the long-ranged forces of the Born charges. A mode's diffusivity sums its couplings to the others by the heat flux, and we gave that sum's delta function a Gaussian's standard deviation of 1.1 meV, which is four spacings of the lower half of the modes. The modes have Bose–Einstein statistics, and the structure is frozen at every temperature. Anharmonicity, the long free paths of sound waves, any electrons' heat and a film's interfaces are left out.", "known_error": "It usually reads low, and it failed its check on films. For about 55 bulk oxide glasses at room temperature, it gave a median 0.8 of the measured value, and 0.65 to 1.1 for eight in ten. About a quarter of those were measured as diffusivities, which we multiplied by our own heat capacities. For 19 oxide and nitride films the median was 0.8 too, but that range was 0.5 to 1.6, and it predicted the changes between one laboratory's films no better than assuming none. In–Zn and In–Ga–Zn oxides read 0.45 to 0.75, and no oxide of Hf or Zr could be checked. Other temperatures are nearly unchecked, and the cold values can be much lower still, as Si₃N₄'s was at 100 K.", "at_300_k_w_per_m_k": 0.859, "along_x_y_and_z_at_300_k_w_per_m_k": [0.806, 0.873, 0.897], "by_temperature_w_per_m_k": {"100 K": 0.454, "150 K": 0.616, "200 K": 0.728, "250 K": 0.805, "300 K": 0.859, "400 K": 0.924, "500 K": 0.959, "600 K": 0.98}}, "dielectric_response": {"method": "Perturbation theory in r²SCAN+rVV10 by our DFT code, on a shifted 2×2×2 mesh, with the ions' part from the harmonic modes at Γ. One soft mode can dominate that part in a cell.", "known_error": "These weren't themselves checked against measurements. In 356 oxide cells both constants were a median 2% above those of a method in VASP, whose static constant erred by about 25% against measured oxides. That one was 1.6 to 1.8 times too high for five of nine films with much La or Zr, and only 0.4 to 0.6 of the four highest measured constants, those of Nb₂O₅, SrTa₂O₆, LaLuO₃ and a bismuth borate.", "electronic_dielectric_constant": 3.75, "static_dielectric_constant": 13.2, "mean_born_charges_e": {"Ga": 2.93, "In": 3.1, "Mg": 2.1, "O": -2.01, "Sn": 3.59}}, "run_times": ["r²SCAN+rVV10 relaxation, perturbation theory with a field and Allen–Feldman sums in our DFT code (100 atoms): 716 s on 16 vCPUs (AMD EPYC)."]}